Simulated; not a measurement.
{"formula": "TiAl", "space_group": "P4/mmm", "property": "relaxed structure and ground state", "method": {"name": "r²SCAN", "program": "VASP 6.6.1", "in_general": "The crystal is relaxed with density functional theory in VASP, a plane-wave PAW code, using r²SCAN, a meta-GGA functional, with spin. DFT starts from a learned potential's guess (PET-MAD or PET-OMat) where that lies near the starting structure, and from the starting structure too where the guess goes far. A few collinear magnetic orders are tried wherever a moment survives, and the relaxation keeps the starting symmetry unless such an order lowers it. All this is at 0 K, for perfectly ordered crystals, without zero-point energy, spin–orbit coupling, a Hubbard U or long-range dispersion forces. VASP gives the energies, forces and stresses, and our own optimiser moves the atoms and the cell, with the stress corrected for the finite cutoff."}, "values": {"volume_Å3_per_atom": 16.09, "density_g_per_cm3": 3.86, "formation_energy_eV_per_atom": -0.444, "cohesive_energy_eV_per_atom": 4.58, "band_gap_eV": 0.0, "magnetic_order": "antiferromagnetic", "net_spin_moment_μB_per_formula_unit": 0.0, "largest_atomic_spin_moment_μB": 0.4}, "structure": {"cell": {"a": 2.81, "c": 4.076}, "sites": [["Ti", "1a", 0, 0, 0], ["Al", "1d", 0.5, 0.5, 0.5]], "relaxed_in": "r²SCAN", "starting_structure": "a calculated one from the Materials Project", "before_relaxation": {"space_group": "P4/mmm", "cell": {"a": 2.811, "c": 4.066}, "sites": [["Ti", "1a", 0, 0, 0], ["Al", "1d", 0.5, 0.5, 0.5]]}}, "notes_on_the_results": {"notes": ["Relaxed TiAl: space group P4/mmm, 2 atoms in the primitive cell, 16.09 Å³ per atom, 3.86 g/cm³", "Neighbours: Ti has 4 Ti at 2.81 Å and 8 Al at 2.85 Å [cuboctahedron]. Al has 4 Al at 2.81 Å and 8 Ti at 2.85 Å [cuboctahedron].", "Formation energy: −0.444 eV per atom, from ω-Ti (space group P6/mmm, lower in r²SCAN than its usual form) and fcc Al (space group Fm-3m).", "Magnetism: undecided, since the lowest states are too close to rank with confidence. The results here are for one of them, which is antiferromagnetic, with no net moment. Spins are opposed in all of the Ti–Ti pairs at 2.81 Å and in none at 3.97 Å. The spins form alternating (111) layers, 1.8 Å apart. The moments within atomic spheres, whose radii are about 0.4 of each atom's shortest bond and so grow with it, are Ti ±0.40 μB. DFT often gives a metal weak moments that the real one lacks, so these may not be real.", "This is the lowest state found from eight collinear starts. On the structure relaxed from parallel spins, rougher runs with fewer k-points give the states these energies in meV per Ti, by the share of Ti–Ti pairs that are opposed: this order (all at 2.81 Å), −0.8; no moments, 0. With each relaxed and with the full k-points, this state lies 1.5 meV per Ti below the state without moments.", "Band gap (r²SCAN): none, so it is a metal. The density of states at the Fermi level, averaged over about 0.1 eV, is 0.76 per eV per atom."]}, "run_times": {"this_calculation": ["VASP, r²SCAN single point, 11 runs (light settings): from 24 s (2 atoms, 1,176 k-points) to 9.0 min (4 atoms, 588 k-points, spin-polarised) on 4 vCPUs (Intel Xeon), summing to 22 min.", "The learned potential PET-OMat, finite-difference Hessian to precondition DFT's relaxation, 6 runs: from 9 s (4 atoms) to 11 s (2 atoms) on 4 vCPUs (AMD EPYC), summing to 59 s.", "VASP, r²SCAN relaxation, 5 runs (2 atoms): from 2.1 min (3,388 k-points, 3 steps) to 12 min (1,372 k-points, spin-polarised, 2 steps) on 4 vCPUs (Intel Xeon), summing to 36 min.", "VASP, r²SCAN relaxation, 2 runs: 99 s (2 atoms, 4,050 k-points, 3 steps) and 9.0 min (4 atoms, 2,025 k-points, spin-polarised, 4 steps) on 16 vCPUs (AMD EPYC).", "VASP, r²SCAN single point with band energies (4 atoms, 2,025 k-points, bands at 153 k-points, spin-polarised): 4.1 min on 16 vCPUs (AMD EPYC).", "Together these used 7.8 vCPU-hours."]}}